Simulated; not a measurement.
{"material": "rutile TiO₂ with 4 Mg for Ti and 8 Sb for Ti in 12 formula units, in the lowest arrangement found, stress-free", "wanted": "its energy against competing phases", "series": ["rutile TiO₂ with 4 Mg for Ti and 8 M for Ti in 12 formula units, in the lowest arrangement found, stress-free: M changes", "rutile TiO₂ with 4 Mg for Ti in 12 formula units, made neutral, in the lowest arrangement found, stress-free: what makes it neutral changes", "rutile TiO₂ with n times 1 Mg for Ti and 2 Sb for Ti, in the lowest arrangement found, stress-free: the share changes", "rutile TiO₂ with 4 M for Ti and 8 Sb for Ti in 12 formula units, in the lowest arrangement found, stress-free: M changes"], "method": "Plane-wave PAW DFT in VASP 6.6.1 (a patched build, r10), at 0 K and without spin, in a neutral periodic cell, Mg₄Sb₈O₂₄. It has a cutoff of 600 eV, mostly the GW potentials, a correction for Pulay stress, and 8 k-points, moved a quarter of a step off Γ. The learned potential PET-MAD relaxed all 28 distinct arrangements of the added and missing atoms. It then searched for distortions from 202 shaken starts, and PBEsol relaxed its lowest minimum. The arrangements had two searches, of which the second and longer favoured symmetric ones, and replaced the first only if PBEsol put it 3 meV per formula unit lower. As the cell repeats, its added Sb and Mg atoms form an endless network of sites under 4.7 Å apart. Each functional relaxed the atoms and the lattice itself, and went on downhill wherever a vibration at Γ was unstable, alone or with a strain, whose stiffness was taken from the learned potential. So only distortions with this cell's period were tried. Each other phase has its own search and relaxations, in a cell and on a k-mesh of its own. The α-PbO₂-type cell had no test of its vibrations in DFT. HSE06's energies are for the r²SCAN+rVV10 structures, as PBEsol's on a fine k-mesh plus the hybrid's change from it on a coarse one.", "definitions": "A formula unit is that of the undoped host, TiO₂, with its share of any added or missing atoms. Energies have no zero-point or thermal part, and no surfaces. A cell's framework is the bonds of the cations on Ti's sites, up to 1.3 times each one's mean length. The cell counts as its phase while it keeps most of the ideal framework's bonds, gains few others, and keeps roughly its shape, so it may be tilted, distorted, or rebuilt around a dopant. Coordinations are Hoppe's effective ones.", "known_errors": ["Against measurements, where the first method is judged by marks that were set beforehand.", "The enthalpy from undoped rutile to anatase, brookite and α-PbO₂-type TiO₂, in r²SCAN+rVV10, PBEsol, the LDA and HSE06: 3 changes are off by 169%, 287%, 240% and 305% of their mean size (mark 50%); the sign is right in 0, 0, 0 and 0 of 3 (mark 100%). That misses.", "Every method here puts undoped anatase, brookite and α-PbO₂-type TiO₂ below rutile, though all three are measured to lie above it.", "In four cases, finer k-meshes moved these energies by up to 1.5 meV per formula unit (6% of that difference), and HSE06's by up to 4 meV (1% of that one).", "A doped cell is one arrangement, and not an average over them. So the arrangement, and the cell's shape, can decide the sign of a change, and of a trend with the share.", "The learned potential slightly favours polar forms. Of the first 135 cells that were searched again from another seed, two ended lower, by 1 and 4 meV per formula unit. "], "the anatase phase's energy over the rutile one's, in meV per formula unit": {"r²SCAN+rVV10": 403.5, "PBEsol": 318.8, "LDA": 373.3, "HSE06": 311.1, "methods_agree_on_the_sign": "yes"}, "the α-PbO₂-type phase's energy over the rutile one's, in meV per formula unit": {"r²SCAN+rVV10": 177.5, "PBEsol": 158.3, "LDA": 166.1, "HSE06": 185.0, "methods_agree_on_the_sign": "yes"}, "changes": {"from": "rutile TiO₂, stress-free", "the anatase phase's energy over the rutile one's, in meV per formula unit": {"r²SCAN+rVV10": 407.8, "PBEsol": 381.6, "LDA": 407.9, "HSE06": 402.4, "methods_agree_on_the_sign": "yes"}, "the α-PbO₂-type phase's energy over the rutile one's, in meV per formula unit": {"r²SCAN+rVV10": 204.1, "PBEsol": 180.7, "LDA": 194.6, "HSE06": 191.2, "methods_agree_on_the_sign": "yes"}}, "each_phase_in_r²SCAN+rVV10": {"rutile": {"space_group": "P4_2/mnm", "a_b_c_A": [4.656, 4.656, 3.087], "volume_per_formula_unit_A3": 33.45, "mean_bond_A_and_coordination": {"Sb": [1.989, 6.0], "Mg": [2.047, 6.0]}, "framework's_bonds": {"ideal": 72, "lost": 0, "new": 0}, "largest_shift_from_an_ideal_site_A": 0.05, "HSE06_gap_eV": 3.25}, "anatase": {"space_group": "Cm", "a_b_c_A": [3.921, 3.92, 9.769], "volume_per_formula_unit_A3": 37.54, "mean_bond_A_and_coordination": {"Sb": [1.984, 5.9], "Mg": [2.053, 5.9]}, "framework's_bonds": {"ideal": 72, "lost": 0, "new": 0}, "largest_shift_from_an_ideal_site_A": 0.14, "HSE06_gap_eV": 2.81}, "α-PbO₂-type": {"space_group": "P-1", "a_b_c_A": [4.642, 5.627, 5.109], "volume_per_formula_unit_A3": 33.35, "mean_bond_A_and_coordination": {"Sb": [1.987, 5.8], "Mg": [2.067, 5.9]}, "framework's_bonds": {"ideal": 72, "lost": 0, "new": 0}, "largest_shift_from_an_ideal_site_A": 0.19, "HSE06_gap_eV": 2.98}}, "run_times": ["a search with the learned potential PET-MAD, 3 runs (36 atoms): 144 to 194 s each on 16 vCPUs (AMD EPYC, Intel Xeon).", "a search with the learned potential PET-MAD, 3 runs (36 atoms): 206 to 248 s each on 32 vCPUs (AMD EPYC).", "PBEsol relaxation in VASP, 9 runs (36 atoms): 224 to 551 s each on 32 vCPUs (AMD EPYC, Intel Xeon).", "PBEsol forces on displaced atoms in VASP, 13 runs (36 atoms): 1,072 to 1,768 s each on 32 vCPUs (AMD EPYC, Intel Xeon).", "r²SCAN+rVV10 relaxation in VASP, 4 runs (36 atoms): 705 to 2,242 s each on 32 vCPUs (AMD EPYC, Intel Xeon).", "PBEsol permittivity and Born charges by perturbation theory in VASP, 3 runs (36 atoms): 2,263 to 3,299 s each on 32 vCPUs (AMD EPYC, Intel Xeon).", "r²SCAN+rVV10 forces on displaced atoms in VASP, 10 runs (36 atoms): 633 to 1,341 s each on 32 vCPUs (AMD EPYC, Intel Xeon).", "r²SCAN+rVV10 relaxation under constant forces in VASP (36 atoms): 563 s on 32 vCPUs (Intel Xeon).", "r²SCAN+rVV10 levels on a fine mesh in VASP (36 atoms): 648 s on 32 vCPUs (Intel Xeon).", "PBEsol relaxation under constant forces in VASP (36 atoms): 154 s on 32 vCPUs (AMD EPYC).", "PBEsol levels on a fine mesh in VASP, 4 runs (36 atoms): 296 to 454 s each on 32 vCPUs (AMD EPYC, Intel Xeon).", "LDA relaxation in VASP, 3 runs (36 atoms): 260 to 642 s each on 32 vCPUs (AMD EPYC).", "LDA forces on displaced atoms in VASP, 6 runs (36 atoms): 194 to 1,511 s each on 32 vCPUs (AMD EPYC, Intel Xeon).", "LDA permittivity and Born charges by perturbation theory in VASP (36 atoms): 1,334 s on 32 vCPUs (AMD EPYC).", "LDA relaxation under constant forces in VASP (36 atoms): 159 s on 32 vCPUs (Intel Xeon).", "LDA levels on a fine mesh in VASP (36 atoms): 313 s on 32 vCPUs (AMD EPYC).", "HSE06 single point in VASP, 3 runs (36 atoms): 937 to 1,928 s each on 32 vCPUs (AMD EPYC, Intel Xeon).", "dielectric-dependent hybrid single point in VASP (36 atoms): 1,401 s on 32 vCPUs (AMD EPYC)."]}